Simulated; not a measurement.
{"formula": "EuCuBi", "space_group": "P6_3/mmc", "property": "relaxed structure and formation energy", "method": {"name": "r²SCAN+rVV10", "program": "dft", "known_error": "On compounds with a large volume per atom in our tests, it missed measured formation enthalpies by 0.06 eV per atom and volumes by 1.7% on average."}, "notes": ["A learned potential took the relaxation's first steps, and DFT finished it. No distortion of lower symmetry was looked for, except any that an order of spins or orbitals brings, so the crystal may be unstable against one.", "The values with spin–orbit coupling rest on a further run, with no atom moved and the spins started along c. All the others leave it out. In our tests on four compounds of Pb, formation energies lay 0.12 eV per atom below measured enthalpies on average without the coupling, and 0.03 below with it.", "The hull is built from a list of measured and predicted phases of these elements, in the same method. Most of those were relaxed by a learned potential and then loosely by DFT, which in a few left the potential's cell as it was.", "In our tests the cohesive energies of 22 transition metals missed by 0.4 eV per atom on average, and a compound carries its elements' errors in proportion.", "Without spin–orbit coupling, which lowers free atoms of Tl, Pb, Bi and Po, the cohesive energy is too high.", "The states at the Fermi level are averaged over about 0.1 eV.", "r²SCAN puts Eu's filled 4f levels too high, which narrows the gap of a compound of divalent Eu or closes it, and its volume can be 5% too small."], "caution": "Some of these results are doubtful; see the notes after them.", "structure": {"cell": {"a": 4.582, "c": 8.433}, "sites": [["Eu", "2a", 0, 0, 0], ["Cu", "2c", "1/3", "2/3", 0.25], ["Bi", "2d", "1/3", "2/3", 0.75]], "relaxed_in": "r²SCAN+rVV10", "before_relaxation": {"source": "a calculated one from the Materials Project", "space_group": "P6_3/mmc", "cell": {"a": 4.668, "c": 8.587}, "sites": [["Eu", "2a", 0, 0, 0], ["Cu", "2c", "1/3", "2/3", 0.25], ["Bi", "2d", "1/3", "2/3", 0.75]]}}, "values": {"formation_energy_eV_per_atom": -0.63, "energy_above_hull_meV_per_atom": 53, "cohesive_energy_eV_per_atom": 3.66, "band_gap_eV": 0.0, "states_at_fermi_level_per_eV_per_atom": 0.17, "unenhanced_sommerfeld_coefficient_mJ_per_K2_per_mol_of_atoms": 0.39, "density_g_per_cm3": 9.19, "volume_Å3_per_atom": 25.56, "magnetic_order": "ferromagnetic", "kind_of_order_is_decided_in_this_method": true, "net_moment_μB_per_formula_unit": 7.01, "formation_energy_with_spin_orbit_eV_per_atom": -0.607, "band_gap_with_spin_orbit_eV": 0.0, "states_at_fermi_level_with_spin_orbit_per_eV_per_atom": 0.32, "dimensions_of_bonding": 3, "is_polar": false, "nearest_neighbours_Å": {"Cu–Bi": 2.65, "Eu–Cu": 3.38}, "neighbours": {"Eu": "6 Cu at 3.38 Å and 6 Bi at 3.38 Å", "Cu": "3 Bi at 2.65 Å and 6 Eu at 3.38 Å", "Bi": "3 Cu at 2.65 Å and 6 Eu at 3.38 Å"}, "lowest_mixture_of_other_formulas": [{"formula": "Eu4Bi3", "space_group": "I-43d", "share_of_atoms": 0.467, "formation_energy_eV_per_atom": -1.138, "structure_is_from": "the Materials Project"}, {"formula": "Cu", "share_of_atoms": 0.333}, {"formula": "EuBi2", "space_group": "Cmcm", "share_of_atoms": 0.2, "formation_energy_eV_per_atom": -0.763, "structure_is_from": "the Materials Project"}], "energy_above_that_mixture_meV_per_atom": 53}, "measured": ["The measured magnetic order of its Eu atoms is antiferromagnetic, down to 2 K, by magnetic susceptibility, on a single crystal (Wang et al., arXiv:2303.11894, 2023).", "The measured Néel temperature of its Eu atoms is 11.2 K, by susceptibility and heat capacity, on a single crystal (Wang et al., arXiv:2303.11894, 2023).", "The measured Weiss temperature is −11.2 K, along c, from a Curie–Weiss fit, on a single crystal (Wang et al., arXiv:2303.11894, 2023).", "The measured Weiss temperature is −11 K, in the basal plane, from a Curie–Weiss fit, on a single crystal (Wang et al., arXiv:2303.11894, 2023).", "The measured effective moment of the f ion is 7.77 μB, along c, fitted from 50 to 300 K, from a Curie–Weiss fit, on a single crystal (Wang et al., arXiv:2303.11894, 2023).", "The measured effective moment of the f ion is 7.71 μB, in the basal plane, fitted from 50 to 300 K, from a Curie–Weiss fit, on a single crystal (Wang et al., arXiv:2303.11894, 2023).", "A real order can be non-collinear, or repeat over a longer distance than any of the few arrangements that are calculated.", "Measured: band gap 0 eV (hexagonal ZrBeSi-type, metallic, no gap).", "Measured: saturation moment per atom 2.43 μB (hexagonal ZrBeSi-type, single crystal, in a saturating field, along c, 2 K, isothermal magnetisation up to 16 T)."], "notes_on_the_results": {"notes": ["The formation energy is relative to distorted bcc Eu (antiferromagnetic in r²SCAN+rVV10), fcc Cu and rhombohedral Bi.", "Another structure of this formula, one built by analogy with a form of YbCuBi, in space group P6_3mc, is level with the crystal, and has nearly the same volume.", "The relaxed crystal is itself among the listed phases, one from the Materials Project, and the Materials Project or the COD lists a sample in its space group.", "Its electrons could fill whole bands, but these overlap the next by at least 0.77 eV.", "r²SCAN+rVV10 can choose the wrong magnetic order in a metal."]}, "run_times": {"relaxation_and_ground_state": ["r²SCAN+rVV10 single point, 8 runs (6 atoms, spin-polarised): from 21 s (405 k-points, light settings) to 83 s (726 k-points) on 4 vCPUs (AMD EPYC), summing to 5.5 min.", "r²SCAN+rVV10 single point, 7 runs (spin-polarised): from 23 s (12 atoms, 363 k-points) to 2.7 min (24 atoms, 216 k-points, light settings) on 16 vCPUs, summing to 6.8 min.", "r²SCAN+rVV10 relaxation (6 atoms, 320 k-points, spin-polarised, 5 steps): 24 s on 16 vCPUs (AMD EPYC).", "r²SCAN+rVV10 single point with band energies (6 atoms, 726 k-points, bands at 128 k-points, spin-polarised): 32 s on 16 vCPUs (AMD EPYC).", "r²SCAN+rVV10 single point with band energies (6 atoms, 726 k-points, bands at 8 k-points, spin-polarised): 32 s on 4 vCPUs (AMD EPYC).", "r²SCAN+rVV10 single point with density of states (6 atoms, 196 k-points, 1,568-point k-mesh for the density of states, spin-polarised): 26 s on 16 vCPUs (AMD EPYC).", "r²SCAN+rVV10+SOC single point with density of states (6 atoms, 196 k-points, 1,568-point k-mesh for the density of states): 3.7 min on 16 vCPUs (Intel Xeon).", "Together these used 3.6 vCPU-hours."]}}